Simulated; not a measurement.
{"material": "amorphous Sn₆₈Al₁₈In₁₄ oxide", "family": "amorphous oxide semiconductors", "design": {"base": "Sn", "second": "Al", "second_percent": 18, "third": "In", "third_percent": 14, "fourth": null, "fourth_percent": 0}, "nominal_atomic_percent": {"Al": 6.34, "In": 4.93, "O": 64.79, "Sn": 23.94}, "method": "One cell of this glass, which learned potentials quenched from the melt and DFT then relaxed. One cell's values scatter about the glass's. Springs kept the hot anions from pairing. So fast a quench leaves more disorder than a real glass has, and the composition may really crystallise or unmix. VASP then calculated the cells in r²SCAN+rVV10 at one k-point, without spin. A cell counts as relaxed if no force is over 0.15 eV/Å. A learned potential proposes how the ions follow a strain or a field, and directions in which it slides are pinned. That can leave one cell's modulus a fifth too high. The moduli are Voigt's averages, an upper bound. Neighbours are counted within 1.32 times the cation's usual distance to its three nearest anions, and their means are over the cations. The mean bond length averages each kind of bond's median. The formation energy is from the elements' crystals and molecules, whose runs had their own cutoff and k-meshes, with no correction. The electrons' responses are plain r²SCAN's. ε∞ is from our DFT code, by perturbation theory on a 3×3×3 mesh, with the cells as VASP had relaxed them. The ions' part of κ is VASP's, with Born charges from a finite field at one k-point. The spectrum is VASP's, of independent electrons on a 3×3×3 mesh, with the empty bands raised by HSE06's shift. Tauc's line is fitted where α is 30,000 to 200,000 per cm, and no gap is given where it ends well below the cells' lowest transitions. The index is at 633 nm, from our DFT code's ε∞, with that spectrum's dispersion.", "check_against_measurements": {"summary": "Against measurements on dense films and bulk glasses of oxides and oxynitrides, this method's mean error, and its root-mean-square error in a change, were: density 1% low and 5% (45 cases); Young's modulus 18% low and 21% (29 cases); index 1% high and 3% (34 cases); dielectric constant κ 3% low and 37% (76 cases); Tauc gap 13% low and 23% (31 cases, and 1 with no value). Over amorphous materials of all sorts, they were 1% high and 2% for 50 bond lengths, and 1% high and 13% for 53 coordination numbers. No formation energy or thermal conductivity was compared. Those cases had ε∞ from VASP's finite field at one k-point, so the index and κ with our DFT code's ε∞ haven't been compared with measurements.", "properties": {"density": {"bar": "met", "least_change_taken_as_resolved": "12%"}, "Young's modulus": {"bar": "missed, with an error in a change of 21% (23% among films), against a bar of 11% and 64% for predicting no change", "least_change_taken_as_resolved": "26%"}, "refractive index": {"bar": "missed, with an error in a change of 4.1% among films, against a bar of 3.5% and 19% for predicting no change", "least_change_taken_as_resolved": "7%"}, "dielectric constant κ": {"bar": "missed, with an error in a change of 37% (45% among films), against a bar of 15% and 90% for predicting no change", "least_change_taken_as_resolved": "57%"}, "mean bond length": {"bar": "missed, with an error in a change of 2.7% among films, against a bar of 2% and 22% for predicting no change", "least_change_taken_as_resolved": "4%"}, "mean coordination number": {"bar": "missed, with an error in a change of 13% (15% among films), against a bar of 10% and 69% for predicting no change", "least_change_taken_as_resolved": "17%"}}}, "atoms_in_the_cell": {"Al": 5, "In": 5, "O": 63, "Sn": 24}, "density_g_per_cm3": 6.233, "youngs_modulus_gpa": 131.952, "mean_coordination": 5.706, "mean_bond_length_angstrom": 2.055, "formation_energy_ev_per_atom": -1.932, "static_dielectric_constant": 13.392, "refractive_index": 2.079, "bulk_modulus_gpa": 125.254, "shear_modulus_gpa": 49.815, "electronic_dielectric_constant": 4.128, "hse06_gap_between_levels_at_gamma_ev": 2.458, "failures": [], "structure_from_the_learned_potential": {"cubic_cell_side_angstrom": 10.682, "positions_angstrom": {"Al": [[9.688, 3.64, 5.932], [6.399, 1.274, 1.344], [5.16, 4.009, 2.064], [5.626, 0.159, 9.585], [6.835, 5.177, 4.586]], "In": [[9.883, 1.924, 1.33], [0.83, 6.765, 5.637], [10.241, 9.11, 8.535], [7.968, 2.201, 8.731], [9.046, 5.504, 0.434]], "O": [[0.355, 3.455, 4.759], [7.256, 6.487, 3.347], [0.026, 8.645, 3.763], [6.705, 10.493, 0.41], [9.03, 1.168, 4.385], [10.139, 8.928, 0.065], [1.649, 5.14, 1.422], [2.099, 9.327, 0.323], [5.049, 2.183, 2.159], [8.311, 8.608, 4.85], [8.286, 7.744, 7.927], [5.674, 8.598, 2.166], [9.582, 4.104, 1.844], [4.146, 3.858, 0.408], [5.752, 9.131, 8.873], [9.237, 10.075, 6.836], [1.014, 4.028, 9.409], [4.577, 7.274, 7.092], [3.949, 0.393, 5.804], [10.14, 5.961, 4.284], [6.094, 3.322, 7.931], [8.254, 9.038, 2.357], [9.92, 6.206, 9.403], [10.234, 6.875, 1.768], [1.727, 2.343, 7.102], [6.266, 0.318, 3.258], [2.904, 2.409, 4.16], [4.695, 8.418, 4.358], [7.893, 4.479, 9.386], [8.425, 9.998, 9.235], [2.525, 7.873, 5.304], [4.52, 5.716, 2.415], [7.048, 5.586, 6.425], [0.959, 0.285, 5.026], [7.608, 7.152, 0.322], [0.846, 0.099, 8.577], [4.216, 1.076, 8.684], [6.117, 9.544, 5.99], [5.949, 1.987, 5.234], [5.209, 5.665, 8.904], [7.91, 1.93, 1.976], [2.547, 6.556, 9.531], [2.524, 7.929, 2.454], [6.635, 0.736, 7.985], [4.256, 10.59, 0.105], [3.154, 9.194, 8.139], [6.45, 4.784, 0.954], [3.257, 0.024, 2.853], [1.854, 1.78, 10.242], [4.062, 3.576, 6.506], [0.251, 0.117, 2.065], [4.576, 7.602, 0.276], [9.991, 5.122, 6.898], [9.513, 2.508, 7.317], [1.09, 2.658, 2.122], [5.024, 5.658, 4.943], [0.533, 7.612, 7.506], [9.649, 2.006, 9.973], [6.355, 2.095, 10.341], [6.295, 3.902, 3.453], [2.14, 5.286, 4.205], [8.255, 3.883, 4.939], [1.987, 5.353, 6.812]], "Sn": [[7.507, 2.301, 3.936], [1.038, 5.878, 8.533], [2.177, 3.599, 0.354], [7.343, 9.454, 7.548], [6.004, 6.732, 1.466], [3.987, 9.042, 6.199], [9.089, 7.419, 3.345], [5.085, 5.298, 6.914], [0.675, 8.706, 1.668], [5.817, 4.007, 9.857], [0.476, 2.134, 8.579], [9.838, 10.156, 4.954], [2.197, 3.638, 5.711], [8.149, 9.118, 0.344], [1.535, 1.056, 3.337], [3.813, 9.166, 1.463], [4.174, 7.596, 9.031], [6.568, 9.118, 3.947], [0.503, 4.678, 2.984], [5.022, 1.793, 7.028], [3.558, 6.749, 3.899], [8.445, 5.825, 7.933], [2.629, 0.016, 9.498], [4.538, 1.201, 3.941]]}}, "structure_relaxed_by_dft": {"cubic_cell_side_angstrom": 10.675, "positions_angstrom": {"Al": [[9.68, 3.65, 5.931], [6.389, 1.272, 1.344], [5.155, 4.006, 2.06], [5.626, 0.167, 9.586], [6.836, 5.174, 4.577]], "In": [[9.877, 1.909, 1.339], [0.817, 6.798, 5.611], [10.238, 9.109, 8.539], [7.969, 2.192, 8.73], [9.053, 5.492, 0.436]], "O": [[0.352, 3.447, 4.763], [7.245, 6.488, 3.338], [0.035, 8.617, 3.791], [6.702, 10.488, 0.413], [9.021, 1.151, 4.37], [10.132, 8.93, 0.075], [1.627, 5.139, 1.413], [2.1, 9.319, 0.315], [5.038, 2.185, 2.155], [8.299, 8.596, 4.849], [8.259, 7.738, 7.928], [5.684, 8.597, 2.154], [9.568, 4.091, 1.855], [4.139, 3.85, 0.395], [5.754, 9.123, 8.881], [9.231, 10.065, 6.835], [1.012, 4.031, 9.387], [4.578, 7.272, 7.08], [3.946, 0.39, 5.795], [10.119, 5.944, 4.282], [6.09, 3.319, 7.923], [8.259, 9.034, 2.358], [9.914, 6.208, 9.399], [10.232, 6.868, 1.769], [1.741, 2.348, 7.11], [6.256, 0.317, 3.251], [2.905, 2.41, 4.162], [4.702, 8.405, 4.346], [7.891, 4.468, 9.386], [8.422, 10.003, 9.231], [2.527, 7.878, 5.297], [4.511, 5.709, 2.405], [7.043, 5.576, 6.419], [0.96, 0.282, 5.039], [7.604, 7.143, 0.324], [0.844, 0.103, 8.57], [4.212, 1.073, 8.678], [6.111, 9.542, 5.985], [5.955, 1.98, 5.235], [5.224, 5.671, 8.895], [7.904, 1.923, 1.975], [2.558, 6.531, 9.501], [2.523, 7.927, 2.455], [6.629, 0.736, 7.982], [4.258, 10.595, 0.114], [3.159, 9.195, 8.139], [6.442, 4.777, 0.952], [3.257, 0.021, 2.856], [1.857, 1.783, 10.239], [4.056, 3.578, 6.508], [0.256, 0.094, 2.079], [4.562, 7.592, 0.279], [9.978, 5.128, 6.898], [9.507, 2.511, 7.31], [1.092, 2.648, 2.13], [5.02, 5.648, 4.934], [0.529, 7.619, 7.494], [9.645, 2.004, 9.974], [6.345, 2.09, 10.338], [6.295, 3.9, 3.444], [2.14, 5.275, 4.189], [8.251, 3.884, 4.934], [1.978, 5.365, 6.789]], "Sn": [[7.505, 2.303, 3.931], [1.028, 5.88, 8.509], [2.169, 3.609, 0.342], [7.335, 9.454, 7.546], [5.996, 6.726, 1.461], [3.983, 9.034, 6.189], [9.082, 7.41, 3.346], [5.081, 5.298, 6.904], [0.682, 8.692, 1.667], [5.814, 4.005, 9.848], [0.475, 2.132, 8.573], [9.835, 10.142, 4.959], [2.196, 3.642, 5.709], [8.139, 9.111, 0.34], [1.537, 1.048, 3.347], [3.818, 9.164, 1.463], [4.178, 7.594, 9.023], [6.566, 9.115, 3.94], [0.499, 4.666, 2.988], [5.016, 1.789, 7.022], [3.554, 6.739, 3.893], [8.431, 5.822, 7.935], [2.628, 0.021, 9.495], [4.535, 1.206, 3.941]]}}, "run_times": ["melt and quench on the learned potential PET-MAD-S 1.6, 6 runs (97 to 102 atoms): 4,789 to 7,122 s each on 4 vCPUs (Intel Xeon).", "r²SCAN response to a field in our DFT code, 4 runs (97 to 102 atoms): 25 to 28 s each on one H100."]}